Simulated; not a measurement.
{"formula": "Sc2NS", "space_group": "P6_3/mmc", "property": "optical response and colour of a metal", "method": {"name": "r²SCAN", "program": "dft", "known_error": "In our tests on 21 metals, its reflectance near 633 nm missed the measured one by 4 percentage points in the median, but by 19 to 28 in copper, TiN and AuAl₂, and in an earlier test by 38 in VN."}, "notes": ["The spectrum is that of independent particles, without local fields or spin–orbit coupling. The free electrons' damping isn't calculated, but taken as 0.1 eV. The transitions between bands are smeared by 0.1 eV, and their lifetimes, which would smooth peaks and dips, are left out.", "A reflectance is a flat surface's at normal incidence, and the colour is that of its mirror reflection in daylight. They and ε are means over polarisations. The film is free-standing and has that mean ε, and the sunlight is AM1.5G. The sphere is far smaller than the wavelength, and a value for a range is a mean over photon energy.", "The lowest plasmon is taken as the first energy at which ε₁ rises through zero with an ε₂ under 2, or under 5 if that zero is sharp. The strongest peak of energy loss can lie far higher. Over 8 eV ε₁ often grazes zero, so the plasmon can be many eV wide, and another zero could have counted. Its energy hasn't been tested against measurement."], "values": {"unscreened_plasma_energy_of_free_electrons_eV": 3.84, "least_unscreened_plasma_energy_over_polarisations_eV": 1.47, "polarisation_of_plasmon_and_onset": "across c", "lowest_plasmon_eV": 14.75, "interband_onset_eV": null, "reflectance_percent": {"450 nm": 27, "550 nm": 33, "633 nm": 30, "650 nm": 30}, "permittivity_at_633_nm": {"ε1": 7.6, "ε2": 8.3}, "interband_ε2": {"0.5 eV": 0.07, "0.75 eV": 0.43, "1 eV": 1.7, "1.25 eV": 5.5, "1.5 eV": 7.3, "2 eV": 9.0, "3 eV": 4.5, "5 eV": 7.0}, "colour_CIELAB": {"L*": 63, "a*": -4, "b*": 7, "C*": 9}, "sunlight_absorbed_by_an_opaque_piece_percent": 60, "daylight_through_a_10_nm_film_percent": 43, "width_of_hyperbolic_range_eV": 0.66, "absorption_of_a_small_sphere_in_water_um2_per_um3": {"400 to 700 nm": 18, "700 to 1350 nm": 13}, "mean_interband_ε2_from_800_to_2500_nm": 3.0}, "structure": {"cell": {"a": 3.361, "c": 11.735}, "sites": [["Sc", "4f", "1/3", "2/3", 0.6011], ["N", "2a", 0, 0, 0], ["S", "2c", "1/3", "2/3", 0.25]], "relaxed_in": "r²SCAN", "starting_structure": "a calculated one, made by putting other elements into a structure from the Materials Project or the Crystallography Open Database and relaxing it with the learned potential PET-OMat"}, "ground_state": {"method": "r²SCAN", "program": "dft", "energy_above_hull_meV_per_atom": 36, "magnetic_order": "none"}, "notes_on_the_results": {"notes": ["The free electrons' plasma energy is 3.84 eV (4.6 across c and 1.5 along c). The plasmon is given for light polarised across c, where the crystal conducts best. That polarisation's ε₁ first rises through zero at 1.72 eV, but with an ε₂ of 5.3 that is too damped to count as a plasmon. The lowest zero that is sharp, or has little loss, is the plasmon at 14.75 eV.", "Up to 8 eV, the mean ε₂ of the transitions between bands has local peaks of 12 at 2.2 eV and 8.3 at 5.2 eV. For light polarised across c, the ε₂ of the transitions between bands is already over 1 at 0.3 eV, the lowest energy that is looked at, so no onset is given. But it falls under 1 higher up. Counting only energies below 5 eV, it stays there longest from 0.35 eV, and that stretch ends at 1.01 eV. A clear window, in which it stays under 1 just above the plasmon, is looked for only where the plasmon lies under 5 eV.", "At 633 nm, by axis, ε is 2.0 + 4.3i across c and 19 + 16i along c. Depending on the polarisation, it reflects 22% across c and 47% along c, a contrast of 25 points.", "Between 0.5 and 5 eV, a small sphere of it in water absorbs with its most prominent peak at 1.09 eV, where its cross-section for each volume is 20 μm² per μm³ and ε is −4.0 + 3.9i for the polarisation that absorbs most. By 5 eV that cross-section has risen further, to 26. The sphere's plasmon needs ε₁ near −3.5 and a small ε₂.", "From 0.43 eV to 1.09 eV the crystal is hyperbolic: ε₁ is negative for one polarisation and positive for another, and in both larger in size than ε₂. The loss matters least at 0.75 eV, where ε is −26 + 4.9i across c and 13 + 1.8i along c. Its lower end is set by the positive ε₁, and just beyond it ε is 2.6 + 3.2i along c. Its upper end is set by the negative ε₁, and just beyond it ε is −3.6 + 4.1i across c."]}, "run_times": {"this_property": ["r²SCAN single point with independent-particle optics (8 atoms, 676 k-points, 90 bands, k·p interpolation between the k-points): 34 s on 4 vCPUs (AMD EPYC)."]}}